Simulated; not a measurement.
{"formula": "Pd2Cu3Zn", "space_group": "C2/m", "property": "optical response and colour of a metal", "method": {"name": "r²SCAN", "program": "dft", "known_error": "In our tests on 21 metals, its reflectance near 633 nm missed the measured one by 4 percentage points in the median, but by 19 to 28 in copper, TiN and AuAl₂, and in an earlier test by 38 in VN."}, "notes": ["The spectrum is that of independent particles, without local fields or spin–orbit coupling. The free electrons' damping isn't calculated, but taken as 0.1 eV. The transitions between bands are smeared by 0.1 eV, and their lifetimes, which would smooth peaks and dips, are left out.", "A reflectance is a flat surface's at normal incidence, and the colour is that of its mirror reflection in daylight. They and ε are means over polarisations. The film is free-standing and has that mean ε, and the sunlight is AM1.5G. The sphere is far smaller than the wavelength, and a value for a range is a mean over photon energy.", "r²SCAN puts the filled d bands of Cu too high, so any transitions from them begin too low, in a true metal by some tenths of an eV.", "The lowest plasmon is taken as the first energy at which ε₁ rises through zero with an ε₂ under 2, or under 5 if that zero is sharp."], "structure": {"cell": {"a": 11.262, "b": 3.69, "c": 8.365, "beta": 116.55}, "sites": [["Pd", "4i", 0.0292, 0, 0.3585], ["Pd", "4i", 0.2907, 0, 0.641], ["Cu", "4i", 0.1205, 0, 0.1114], ["Cu", "4i", 0.2134, 0, 0.8888], ["Cu", "4i", 0.4544, 0, 0.1129], ["Zn", "4i", 0.3705, 0, 0.3707]], "relaxed_in": "r²SCAN", "starting_structure": "a calculated one from the Alexandria database"}, "values": {"unscreened_plasma_energy_of_free_electrons_eV": 6.03, "least_unscreened_plasma_energy_over_polarisations_eV": 5.35, "polarisation_of_plasmon_and_onset": "in the direction in which the crystal conducts best", "lowest_plasmon_eV": null, "interband_onset_eV": null, "reflectance_percent": {"450 nm": 53, "550 nm": 61, "633 nm": 66, "650 nm": 66}, "permittivity_at_633_nm": {"ε1": -10, "ε2": 14}, "interband_ε2": {"0.5 eV": 113, "0.75 eV": 55, "1 eV": 24, "1.25 eV": 15, "1.5 eV": 15, "2 eV": 13, "3 eV": 9.1, "5 eV": 6.2}, "plasmonic_quality_−ε1/ε2_at_633_nm": 0.73, "colour_CIELAB": {"L*": 82, "a*": 1, "b*": 7, "C*": 7}, "sunlight_absorbed_by_an_opaque_piece_percent": 29, "daylight_through_a_10_nm_film_percent": 32, "width_of_hyperbolic_range_eV": 0.0, "absorption_of_a_small_sphere_in_water_um2_per_um3": {"400 to 700 nm": 23, "700 to 1350 nm": 4.2}, "mean_interband_ε2_from_800_to_2500_nm": 38}, "ground_state": {"method": "r²SCAN", "program": "dft", "energy_above_hull_meV_per_atom": 68, "magnetic_order": "none"}, "notes_on_the_results": {"notes": ["The free electrons' plasma energy is 6.03 eV (6.6 nearly perpendicular to the bc plane, 6.1 along b and 5.3 at 8° from c). The plasmon is given for light polarised in the direction in which the crystal conducts best. That polarisation's ε₁ first rises through zero at 7.47 eV, but with an ε₂ of 3.0 that is too damped to count as a plasmon. With such a loss a zero counts only if its width is under a fifth of its energy, and this one's width is more than that energy. That polarisation has no plasmon up to 24 eV.", "For light polarised in the direction in which the crystal conducts best, the ε₂ of the transitions between bands is already over 1 at 0.3 eV, the lowest energy that is looked at, so no onset is given.", "At 633 nm, depending on the polarisation, the reflectance runs from 64 to 67%, a contrast of 2 points by the unrounded values.", "The absorption of a small sphere of it in water has no strong, clear peak between 0.5 and 5 eV, but rises to 69 μm² per μm³ by 5 eV. The sphere's plasmon needs ε₁ near −3.5 and a small ε₂.", "From 7.31 eV to 8 eV, the highest that is looked at, ε₁ is negative for one polarisation and positive for another. But to count as hyperbolic it has to be larger in size than ε₂ in both, and no such range is 0.05 eV wide. Within that stretch it comes nearest at 7.64 eV, where ε is −0.23 + 3.1i along b and 0.18 + 3.1i perpendicular to the ab plane."]}, "run_times": {"this_property": ["r²SCAN single point with independent-particle optics (12 atoms, 432 k-points, 177 bands, k·p interpolation between the k-points): 90 s on 16 vCPUs (AMD EPYC)."]}}